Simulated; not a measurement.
{"formula": "KMoO2(PO4)", "space_group": "Fddd", "property": "elastic stiffness", "method": {"name": "r²SCAN, from the stresses under strains of about 1% with the atoms relaxed, at 0 K", "program": "dft", "known_error": "In our tests of r²SCAN on semiconductors and insulators without moments, the bulk modulus was typically 6% from the measured one (167 crystals), and the shear modulus 4%, mostly too high (57)."}, "notes": ["The constants are the independent ones, in Voigt's notation, with x along a and y in the plane of a and b.", "The first three moduli are a polycrystal's, as Hill's means of Reuss's and Voigt's bounds, and they give the sound speeds and the Debye temperature. The hydrostatic bulk modulus is a single crystal's, in the limit of zero pressure. The minimum conductivity is Cahill's estimate of what vibrations alone would carry in the same solid fully disordered, at high temperature, and isn't the crystal's.", "An elastically stable crystal can still have unstable vibrations.", "The remaining notes are on the crystal's structure and ground state.", "In a wide-gap oxide of Ti, V, Nb, Ta, Mo or W, the gap in r²SCAN is typically 0 to 15% below the measured edge of absorption, by our tests."], "structure": {"origin_choice": 2, "cell": {"a": 11.142, "b": 12.373, "c": 15.503}, "sites": [["K", "16e", 0.3444, 0.125, 0.125], ["Mo", "16f", 0.125, 0.4029, 0.125], ["P", "16g", 0.125, 0.125, 0.4908], ["O", "32h", 0.0337, 0.0683, 0.4294], ["O", "32h", 0.0627, 0.0387, 0.7061], ["O", "32h", 0.0781, 0.3158, 0.2027]], "relaxed_in": "r²SCAN", "starting_structure": "a calculated one from the Materials Project"}, "values": {"bulk_modulus_GPa": 43.3, "shear_modulus_GPa": 20.7, "young_modulus_GPa": 53.6, "poisson_ratio": 0.29, "elastically_stable": true, "elastic_constants_GPa": {"C11": 68.5, "C12": 23.4, "C13": 54.4, "C22": 49.8, "C23": 20.8, "C33": 110, "C44": 14.1, "C55": 40.7, "C66": 16.5}, "density_g_per_cm3": 3.26, "hydrostatic_bulk_modulus_GPa": 39.3, "bulk_modulus_bounds_GPa": [39.3, 47.3], "shear_modulus_bounds_GPa": [18.5, 22.9], "universal_anisotropy_index": 1.4, "bulk_over_shear_modulus": 2.09, "young_moduli_along_x_y_z_GPa": [37.9, 41.7, 67.0], "linear_compressibilities_along_x_y_z_per_TPa": [7.24, 15.6, 2.55], "longitudinal_sound_speed_km_per_s": 4.67, "transverse_sound_speed_km_per_s": 2.52, "mean_sound_speed_km_per_s": 2.82, "debye_temperature_K": 341, "minimum_lattice_thermal_conductivity_W_per_m_K": 0.89}, "ground_state": {"method": "r²SCAN", "program": "dft", "energy_above_hull_meV_per_atom": 0, "magnetic_order": "none"}, "run_times": {"this_property": ["r²SCAN relaxation in a fixed cell for the elastic constants, 7 runs (36 atoms, 45 k-points): from 17 s (4 steps) to 45 s (8 steps) on 16 vCPUs (AMD EPYC), summing to 3.9 min."]}}